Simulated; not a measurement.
{"formula": "Li2HgS2", "space_group": "C2/m", "property": "Bader charges", "method": {"name": "r²SCAN, with Bader's analysis of the density", "program": "our DFT code", "known_error": "In our tests on over 100 crystals, our DFT code's and VASP's mean charges of an element differed by 0.01 e in the median, and by about 0.3 e at most, in perchlorates, where our DFT code's match a calculation with all the electrons."}, "notes": ["Sites are numbered by element in the order of the structure's list, and are given only where an element's atoms differ by 0.05 e or more.", "A Bader charge is not an oxidation state: in a salt it's usually smaller, and in an alloy it also counts how the atoms share the space.", "Our own script averages the atoms' charges, and gives any maximum of the density on a bond between two like atoms of a non-metal or metalloid to those atoms.", "The values leave out spin–orbit coupling.", "The remaining notes are on the crystal's structure and ground state.", "The gap in r²SCAN is typically 20 to 30% too narrow, by our tests."], "caution": "The crystal's structure or ground state is in some doubt; see the notes after the results.", "structure": {"cell": {"a": 13.835, "b": 4.331, "c": 9.503, "beta": 127.26}, "sites": [["Li", "4i", 0.0477, 0, 0.1895], ["Li", "4i", 0.3364, 0, 0.0436], ["Hg", "4i", 0.3244, 0, 0.3909], ["S", "4i", 0.1768, 0, 0.0836], ["S", "4i", 0.451, 0, 0.6959]], "relaxed_in": "r²SCAN", "starting_structure": "a calculated one from the Alexandria database"}, "values": {"mean_charges_e": {"Li": 0.89, "Hg": 0.49, "S": -1.13}, "charges_of_unlike_sites_e": {"S1": -1.2, "S2": -1.07}, "mean_basin_volumes_Å3": {"Li": 3.7, "Hg": 31.9, "S": 36.4}}, "ground_state": {"method": "r²SCAN", "program": "our DFT code", "energy_above_hull_meV_per_atom": 41, "magnetic_order": "none"}, "notes_on_the_results": {"notes": ["The remaining notes are on the crystal's structure and ground state.", "Learned potentials relaxed some other structures of this formula and put them higher, and DFT didn't calculate them, so one may still be lower."]}, "run_times": {"this_property": ["Our DFT code, r²SCAN single point with Bader charges (10 atoms, 200 k-points): 28 s on 4 vCPUs (Intel Xeon)."]}}